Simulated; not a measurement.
{"film": "amorphous In–Ga–Zn oxide (In:Ga:Zn = 4:2:3)", "defect": "an oxygen vacancy", "method": "Plane-wave PAW DFT in VASP 6.6.1, with the potentials In_d, Ga_d_GW, Zn, O and H, at 450 eV, in a periodic amorphous cell of about 72 metal atoms, made self-consistent at the one k-point (¼, ¼, ¼). Each run begins with a rough one in PBEsol, which in a charged cell gives a BRMIX warning, as it starts from neutral atoms. Every run is a single point at a structure that r²SCAN relaxed in our DFT code, in a cell that a learned potential had quenched. A defect's structure is a minimum from a search about one site. It needn't be the lowest there, nor its charge the stable one. The cell has one defect for about 100 O, and a uniform background cancels any charge. Its O are matched to the perfect film's by the least movement, which also names any vacant site, and a distance from the defect is from the nearest of that site and its H. r²SCAN and LAK are meta-GGAs, and HSE06 is a screened hybrid. A quadrupole coupling, as NMR sees it, is C_Q = eQV_zz/h, where V_zz is the largest principal value in size of the electric field gradient at the nucleus, with the atoms at rest and no spin. η is that tensor's asymmetry, from 0 to 1, and near 1 the sign of C_Q means little. Q is 2.85783 for ²H, −25.58 for ¹⁷O, 772 for ¹¹⁵In, 107 for ⁷¹Ga and 122 for ⁶⁷Zn, in mb (Pyykkö, Mol. Phys. 116, 1328, 2018), the last good to 8%. The cores are frozen, so their polarisation is left out. The atoms described are any H, any hydroxyl's O, the nearest metal to any H on metal and, where electrons are trapped, the nearby metal or pair of metals whose spheres gain most s electrons in r²SCAN. Beside an H, those must also match the metals that hold the electrons in our DFT code. If that leaves no O or no metal, the most changed one is added, which is that within 4 Å whose 1s level the defect moves most, up or down. In, Ga and Zn count as bonded to O within 2.65, 2.35 and 2.5 Å, and to H within 2.45, 2.2 and 2.25, and H to O within 1.3.", "film's_making": "The film is modelled by 6 cubic, periodic and stoichiometric cells of 168 atoms, with no surface and no hydrogen of their own. A learned potential cooled each from a melt, at 10 K/ps from 1,900 to 700 K, at no pressure. 2 more of this film's cells were dropped for beginning to crystallise. r²SCAN relaxed the cells to zero pressure, though a cube keeps a shear stress of about 1 GPa, and aged them: it put a vacancy (neutral, and +2) or a proton at each O, or a hydride beside each metal atom, relaxed, undid that and relaxed again, and kept any form that was over 0.04 eV lower with no O–O or metal–metal bond. A wider search can still find lower ones. A sputtered or ALD film isn't made so, and its structure may differ.", "known_errors": "Against PySCF's r²SCAN with all electrons in 11 small molecules, the gradients at In, Ga and Zn were on average 10 to 12% too small with the usual potentials, and 2 to 4% with semicore ones, which free the next s and p shells. With either they were about 4% too small at O, and 3% too large at H. In four cells of amorphous InGaZnO₄, semicore potentials raised In's by 10%, Ga's by 9% and Zn's by 4%. No value here is corrected for that. In five defects' cells with the usual potentials, a cutoff of 600 eV or four k-points moved an element's in r²SCAN by under 1% on average. No larger cell was tried, and no second code has repeated a film.", "lab_check": "Against seven measured couplings of Zn, Ga and O in crystalline oxides and hydroxides, r²SCAN's median miss was 20%, which misses our bar of 15%, LAK's 20% and HSE06's 18%. r²SCAN's were 20 to 26% too small at three Ga, 43% at the one Zn, and up to 17% too large at three O. With semicore potentials, which we tried afterwards, its median miss was 18%. We found none at In or H, or in a film.", "series": "Quadrupole couplings: oxygen vacancies in amorphous In–Ga–Zn oxide (In:Ga:Zn = 4:2:3)", "cell": {"name": "cell 5, site 72", "atoms_with_no_defect": "In32 Ga16 Zn24 O96", "side_Å": 12.91, "film's_density_g/cm³": 6.04}, "charge": "0", "metals_about_the_vacant_site_in_the_perfect_film": "In3", "atoms_within_4_Å_of_the_defect_or_described_below,_by_their_numbers_in_this_cell,_xyz_in_Å": "the vacant site: 0.00 0.00 0.00; In 1: -0.18 -1.09 0.99; In 12: 2.05 -0.09 -0.40; In 11: -0.66 2.35 -0.35; O 83: 1.42 2.00 -0.74; O 111: -1.71 -2.06 -0.13; O 138: -2.08 1.17 -1.33; O 100: -0.60 0.25 2.77; Zn 62: -2.35 -0.71 -1.44; O 116: 1.79 0.05 -2.61; O 120: 2.66 0.84 1.50; O 115: -0.05 2.85 1.63; O 124: 1.18 -2.00 2.36; Zn 67: -0.57 -2.90 -1.54; In 18: 1.17 1.55 2.74; O 130: -1.09 -1.46 -2.84; O 122: 3.10 -1.88 0.08; Ga 36: 0.35 -0.64 -3.58; In 4: 1.29 2.18 -2.84", "about_this_form": ["In r²SCAN this form's highest filled level lies 0.3 to 0.7 eV under the conduction edge. "], "nuclei": [{"nucleus": "¹⁷O of atom 83", "is": "the most changed O within 4 Å", "neighbours_(and_how_many_O_each_metal_has)": "In at 2.10 Å (5 O), In at 2.15 Å (5 O), In at 2.21 Å (5 O), In at 2.52 Å (6 O)", "from_the_defect_Å": 2.56, "in_the_perfect_film": "In at 2.09 Å (5 O), In at 2.21 Å (6 O), In at 2.27 Å (6 O), In at 2.28 Å (6 O)", "moved_from_there_Å": 0.28, "in_the_perfect_film_in_r²SCAN": {"C_Q_MHz": -2.54, "η": 0.64}, "C_Q_MHz": {"r²SCAN": -2.6, "LAK": -2.52, "HSE06": -2.76}, "η": {"r²SCAN": 0.85, "LAK": 0.79, "HSE06": 0.87}}, {"nucleus": "¹¹⁵In of atom 1", "is": "a metal with a share of the trapped electrons", "neighbours": "O at 2.13, 2.13 and 2.26 Å; nearest metal In at 2.81 Å", "from_the_defect_Å": 1.49, "in_the_perfect_film": "O at 2.07, 2.08, 2.09, 2.22 and 2.30 Å; nearest metal In at 2.92 Å", "moved_from_there_Å": 0.68, "s_electrons_gained_in_r²SCAN": 0.18, "in_the_perfect_film_in_r²SCAN": {"C_Q_MHz": 306, "η": 0.63}, "C_Q_MHz": {"r²SCAN": 268, "LAK": 273, "HSE06": 286}, "η": {"r²SCAN": 0.48, "LAK": 0.35, "HSE06": 0.42}}, {"nucleus": "¹¹⁵In of atom 12", "is": "a metal with a share of the trapped electrons", "neighbours": "O at 2.12, 2.20, 2.21, 2.23 and 2.29 Å; nearest metal In at 2.81 Å", "from_the_defect_Å": 2.09, "in_the_perfect_film": "O at 2.10, 2.10, 2.17, 2.21, 2.21 and 2.32 Å; nearest metal In at 2.93 Å", "moved_from_there_Å": 0.06, "s_electrons_gained_in_r²SCAN": 0.06, "in_the_perfect_film_in_r²SCAN": {"C_Q_MHz": -143, "η": 0.27}, "C_Q_MHz": {"r²SCAN": -85, "LAK": 88, "HSE06": 87}, "η": {"r²SCAN": 0.87, "LAK": 0.71, "HSE06": 0.98}}], "other_atoms_within_4_Å": {"columns": "the atom (and its neighbours), its distance from the defect in Å, C_Q in MHz in the perfect film in r²SCAN, the same here in r²SCAN, LAK and HSE06, and η here in r²SCAN", "rows": ["In 11 (5 O, was 6 O) 2.47 -168 275 272 291 0.38", "O 111 (InZn3) 2.68 -2.02 0.97 1.06 0.96 0.82", "O 138 (In2Zn, was In2Zn2) 2.73 1.93 3.63 3.33 3.85 0.74", "O 100 (In4) 2.84 2.54 -3.05 -2.81 -3.16 0.67", "Zn 62 (4 O) 2.85 -18.5 -14.9 -15.2 -15.5 0.92", "O 116 (In2GaZn) 3.16 2.49 2.66 2.55 2.75 0.61", "O 120 (In3) 3.17 -3.19 3.58 3.29 -3.82 0.97", "O 115 (In2Ga) 3.29 3.78 4.21 3.91 4.42 0.17", "O 124 (In3) 3.31 4.95 4.45 4.12 4.71 0.78", "Zn 67 (4 O) 3.33 28.9 26.7 27.2 27.2 0.60", "In 18 (5 O) 3.36 -105 -77 -77 -82 0.58", "O 130 (GaZn3) 3.37 -3.89 -3.90 -3.71 -4.06 0.57", "O 122 (In2Ga) 3.63 4.75 5.04 4.63 5.26 0.30", "Ga 36 (4 O) 3.65 -15.8 16.4 16.4 17.0 0.89", "In 4 (5 O) 3.80 -224 -231 -229 -246 0.43"]}, "run_times": ["r²SCAN ground state, with core levels and field gradients, in VASP, 2 runs (167 to 168 atoms): 657 to 808 s each on 16 vCPUs (AMD EPYC).", "LAK ground state, with core levels and field gradients, in VASP (167 atoms): 777 s on 16 vCPUs (Intel Xeon).", "HSE06 ground state, with core levels and field gradients, in VASP (167 atoms): 3,664 s on 16 vCPUs (AMD EPYC)."]}